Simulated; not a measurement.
{"formula": "Sr5As3H", "space_group": "P6_3/mcm", "property": "orbital make-up of the electronic states", "method": {"name": "r²SCAN+rVV10, with Löwdin's projections of the states", "program": "our DFT code", "known_error": "In our tests on 61 crystals, our DFT code and VASP agreed within 0.05 eV on a centre and 1 point on a share nine times in ten, but another choice of orbitals often changes a share by 10 to 60% of itself, and typically moves a centre by 0.1 eV, or by 0.3 for an early metal's d and 0.7 for a metal's p."}, "notes": ["Our DFT code projects the states on free atoms' orbitals, made orthogonal by Löwdin's method, and our own script averages over energy, so counts and shares are approximate.", "A shell's centre is the mean energy of the middle 80% of its filled states, over all its element's atoms, and its marks are the means around their 10% and 90% points. Its count includes its share of the bonds, so a formally empty shell has one too.", "Energies are from the valence-band top, and states are counted down to −12 eV, or −17 for As 4s and As 4p. A shell may have gaps between its marks, so its centre is a mean and needn't be a level. Weight in a distant band can pull a mark far out, and the centre too.", "The shares of the highest filled and the lowest empty state are means over any states that are degenerate with them. Those within 0.3 eV can differ, since a flatter band nearby can outweigh that state.", "The rest of the states lies in shells that aren't named, such as most elements' outer s, or in no orbital, as between the atoms. Most metals' empty p shells aren't projected on, so their neighbours' counts and shares take in part of that weight.", "The empty d shell of Sr is projected on for the shares, and not for the counts.", "The d shell of Sr is wide enough to take in part of the neighbours' states, so its weight in the filled states can be too high."], "caution": "The crystal's structure or ground state is in some doubt; see the notes after the results.", "values": {"filled_shells": {"As 4s": {"electrons_per_atom": 1.8, "centre_eV": -9.94, "lower_mark_eV": -10.2, "upper_mark_eV": -9.7}, "As 4p": {"electrons_per_atom": 4.9, "centre_eV": -1.88, "lower_mark_eV": -2.9, "upper_mark_eV": -1.1}, "H 1s": {"electrons_per_atom": 1.6, "centre_eV": -3.97, "lower_mark_eV": -4.5, "upper_mark_eV": -2.5}}, "shares_within_0.3_eV_of_the_valence_band_top_percent": {"As 4p": 82, "Sr 4d": 15, "the rest": 3}, "shares_within_0.3_eV_of_the_conduction_band_bottom_percent": {"Sr 4d": 83, "As 4p": 6, "As 4s": 1, "the rest": 9}, "shares_of_the_highest_filled_state_percent": {"As 4p": 92, "Sr 4d": 6, "the rest": 2}, "shares_of_the_lowest_empty_state_percent": {"Sr 4d": 85, "As 4p": 4, "As 4s": 1, "the rest": 9}}, "structure": {"cell": {"a": 8.932, "c": 7.053}, "sites": [["Sr", "4d", "1/3", "2/3", 0], ["Sr", "6g", 0.249, 0, 0.25], ["As", "6g", 0.6083, 0, 0.25], ["H", "2b", 0, 0, 0]], "relaxed_in": "r²SCAN+rVV10", "starting_structure": "a measured one from the Crystallography Open Database"}, "ground_state": {"method": "r²SCAN+rVV10", "program": "our DFT code", "energy_above_hull_meV_per_atom": 0, "magnetic_order": "none"}, "notes_on_the_results": {"notes": ["The remaining notes are on the crystal's structure and ground state.", "At its size, the gap in r²SCAN+rVV10 is typically 20 to 40% too narrow, by our tests, and can be under half the real one."]}, "run_times": {"this_property": ["Our DFT code, r²SCAN+rVV10 single point with density of states, 2 runs (18 atoms, 4×4×4 k-mesh, 392-point k-mesh for the density of states): 28 to 29 s each on 16 vCPUs (AMD EPYC).", "Of these, the runs added for the analysis of the shells (methods run: r²SCAN+rVV10) used 7.5 vCPU-minutes.", "Of these, the runs added for the analysis of the band edges (methods run: r²SCAN+rVV10) used 7.7 vCPU-minutes.", "A calculation may also rest on runs that weren't added for it."]}}